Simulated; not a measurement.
{"formula": "Ta3O6N", "space_group": "Cm", "property": "point defect", "of": {"defect": "N vacancy", "site": ["N", "2a", 0.9438, 0, 0.7915]}, "method": {"name": "HSE06 supercell at one k-point, with the atoms held where r²SCAN left them after a search in PBEsol, and corrected for its size", "program": "VASP 6.6.1, with our DFT code for the band gap and the permittivities, and pydefect 0.10.1 for the correction", "known_error": "Seven anion vacancies' levels were 0.5 eV from measured ones on average."}, "notes": ["The remaining notes are on the crystal's structure and ground state.", "The gap in r²SCAN is typically 20 to 30% too narrow, by our tests."], "caution": "Some of these results are doubtful; see the notes after them.", "structure": {"cell": {"a": 20.724, "b": 3.855, "c": 11.924, "beta": 120}, "sites": [["Ta", "2a", 0, 0, 0], ["Ta", "2a", 0.0238, 0, 0.7457], ["Ta", "2a", 0.1027, 0, 0.3717], ["Ta", "2a", 0.2098, 0, 0.7411], ["Ta", "2a", 0.6284, 0, 0.0036], ["Ta", "2a", 0.7354, 0, 0.3705], ["Ta", "2a", 0.8113, 0, 0.0002], ["Ta", "2a", 0.8391, 0, 0.7391], ["Ta", "2a", 0.9199, 0, 0.373], ["O", "2a", 0.0184, 0, 0.3846], ["O", "2a", 0.0474, 0, 0.1844], ["O", "2a", 0.1269, 0, 0.7587], ["O", "2a", 0.1661, 0, 0.5629], ["O", "2a", 0.2104, 0, 0.37], ["O", "2a", 0.2946, 0, 0.9596], ["O", "2a", 0.3216, 0, 0.7477], ["O", "2a", 0.4187, 0, 0.3721], ["O", "2a", 0.5175, 0, 0.0019], ["O", "2a", 0.5477, 0, 0.7915], ["O", "2a", 0.6287, 0, 0.3742], ["O", "2a", 0.6715, 0, 0.1816], ["O", "2a", 0.7153, 0, 0.9959], ["O", "2a", 0.7904, 0, 0.559], ["O", "2a", 0.8199, 0, 0.3586], ["O", "2a", 0.8718, 0, 0.1776], ["O", "2a", 0.8957, 0, 0.9591], ["O", "2a", 0.9689, 0, 0.5671], ["N", "2a", 0.0923, 0, 0.969], ["N", "2a", 0.7481, 0, 0.7832], ["N", "2a", 0.9438, 0, 0.7915]], "relaxed_in": "r²SCAN", "starting_structure": "a calculated one from the Materials Project"}, "values": {"host_band_gap_eV": 3.33, "stable_charges": [3, 2, 1, 0], "further_charges_may_be_stable": true, "transition_levels": [{"charges": "+3/+2", "above_valence_band_eV": 2.59, "below_conduction_band_eV": 0.74}, {"charges": "+2/+1", "above_valence_band_eV": 2.79, "below_conduction_band_eV": 0.54}, {"charges": "+1/0", "above_valence_band_eV": null, "below_conduction_band_eV": null}]}, "ground_state": {"method": "r²SCAN", "program": "our DFT code", "energy_above_hull_meV_per_atom": 9, "magnetic_order": "none"}, "notes_on_the_results": {"notes": ["By its imaginary polar vibration the perfect crystal would distort at 0 K, and these numbers are for the undistorted form.", "Charges from +3 to +1 were calculated, in a supercell of 90 atoms whose images lie 11.6 Å apart. There, at one mean-value k-point, away from Γ, VASP relaxed eight defect structures with PBEsol, and then, with r²SCAN, the best at each charge that the defect held. A relaxation stops, often at its first step in the second functional, once it is predicted to gain under 4 meV more in the first or 8 meV in the second, and that gain is counted. One that runs out of steps may have up to 50 meV left. The size correction (after Kumagai and Oba) uses a static permittivity taken as 28 to 167 by axis. In our DFT code's perturbation theory with r²SCAN a polar vibration is imaginary, at 35i cm⁻¹, so the crystal has no static permittivity of its own, and that vibration is taken as real and very soft. Of three sites it is on the one that is lowest at a charge of +3, by 1.22 and 1.45 eV in PBEsol. Its other charges were started only there, and on another site its levels may differ.", "VASP then ran HSE06 on three of the defect's structures and on the perfect cell, with the atoms held. Those are the states that were stable in r²SCAN or might become so, and the hybrid hasn't tested any other charge. The valence-band top is the perfect cell's highest level, moved by r²SCAN's step from its k-point to the true top, and the gap of 3.3 eV is HSE06's by our DFT code. These values leave out spin–orbit coupling, which narrows the ground state's gap by 0.02 eV.", "As the Fermi level rises through the gap, the defect's charge goes from +3 to +2, then +1, then 0. (+3/+2) lies 2.59 eV above the valence-band top and 0.74 eV below the conduction-band bottom. (+2/+1) lies 2.79 eV above the valence-band top and 0.54 eV below the conduction-band bottom. (+1/0) isn't settled: at a charge of 0, its electron might trap itself in so polar a crystal, and no distortion that would trap it was calculated. It isn't known whether the defect can turn negative.", "Counting from the valence-band top, the study from r²SCAN's energies, in the same gap, has (+3/+2) at 2.49 eV; (+2/+1) at 2.75 eV; (+1/0) not settled.", "At a charge of +3, its 3 nearest Ta (at first 1.93 to 2.15 Å away) move about 0.3 Å outwards. At a charge of +2, with one unpaired electron and 49% of the atoms' spin on one Ta, its 3 nearest Ta (at first 1.93 to 2.15 Å away) move about 0.2 Å outwards. At a charge of +1, its 3 nearest Ta (at first 1.93 to 2.15 Å away) move about 0.05 Å outwards.", "The charge +2 is stable by only 0.10 eV, which is within this method's error, so it may not be stable at all. In such a compound of Ta, HSE06's gap may be too wide as well as too narrow, and the levels' depths err with it."]}, "run_times": {"this_property": ["Our DFT code, r²SCAN single point (30 atoms, 24 k-points): 28 s on 4 vCPUs (AMD EPYC).", "Our DFT code, HSE06 single point (30 atoms, 24 k-points): 4.0 min on 16 vCPUs (AMD EPYC).", "Our DFT code, r²SCAN single point with band energies (30 atoms, 48 k-points, bands at 4 k-points): 46 s on 4 vCPUs (Intel Xeon 6975P-C).", "Our DFT code, r²SCAN DFPT Γ-point phonons, permittivity and Born charges with their ground state (30 atoms, 40 k-points, further k-points of its own for the field's response): 3.5 min on 16 vCPUs (AMD EPYC).", "Our DFT code, r²SCAN DFPT Γ-point phonons with their ground state (30 atoms, 144 k-points): 22 min on 16 vCPUs (AMD EPYC).", "pydefect, finite-size charge corrections, 14 runs: 2 to 4 s each on 4 vCPUs (AMD EPYC), summing to 38 s.", "Its runs, timed or not, include those on the perfect crystal, and the semilocal search for the defect's structures."]}}